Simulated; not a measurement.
{"formula": "Ba6BiB3S12", "space_group": "P2_1/c", "property": "relaxed structure and ground state", "method": {"name": "LAK", "program": "VASP 6.6.1", "in_general": "The crystal is relaxed with density functional theory in VASP, a plane-wave PAW code, using LAK, a meta-GGA functional, with spin. DFT starts from a learned potential's guess (PET-MAD or PET-OMat) where that lies near the starting structure, and from the starting structure too where the guess goes far. A few collinear magnetic orders are tried wherever a moment survives, and the relaxation keeps the starting symmetry unless such an order lowers it. All this is at 0 K, for perfectly ordered crystals, without zero-point energy, spin–orbit coupling, a Hubbard U or long-range dispersion forces. VASP gives the energies, forces and stresses, and our own optimiser moves the atoms and the cell, with the stress corrected for the finite cutoff.", "caveats": ["Spin–orbit coupling, which is left out, may narrow this gap. In our tests on 266 insulators with bismuth, pooled over methods from PBE and r²SCAN to hybrids and G₀W₀, it took 0.45 eV off the gap in the median, and up to 1.7."]}, "values": {"volume_Å3_per_atom": 26.96, "density_g_per_cm3": 4.06, "formation_energy_eV_per_atom": -1.649, "band_gap_eV": 3.09, "least_direct_gap_eV": 3.11, "magnetic_order": "none"}, "structure": {"cell": {"a": 13.139, "b": 21.412, "c": 8.625, "beta": 102.07}, "sites": [["Ba", "4e", 0.0114, 0.1557, 0.3611], ["Ba", "4e", 0.1088, 0.6335, 0.663], ["Ba", "4e", 0.2613, 0.081, 0.06], ["Ba", "4e", 0.2666, 0.0102, 0.5526], ["Ba", "4e", 0.3694, 0.6385, 0.4057], ["Ba", "4e", 0.4892, 0.6642, 0.9631], ["Bi", "4e", 0.2577, 0.2492, 0.7352], ["B", "4e", 0.0563, 0.0073, 0.7673], ["B", "4e", 0.244, 0.7216, 0.0255], ["B", "4e", 0.4725, 0.5293, 0.7334], ["S", "4e", 0.0781, 0.0155, 0.2431], ["S", "4e", 0.0924, 0.085, 0.7071], ["S", "4e", 0.1017, 0.2056, 0.0281], ["S", "4e", 0.1525, 0.7311, 0.3905], ["S", "4e", 0.1609, 0.5471, 0.3471], ["S", "4e", 0.2242, 0.6376, 0.0309], ["S", "4e", 0.2618, 0.1496, 0.4102], ["S", "4e", 0.3402, 0.5556, 0.7315], ["S", "4e", 0.3595, 0.745, 0.6536], ["S", "4e", 0.4003, 0.2065, 0.1001], ["S", "4e", 0.4337, 0.0847, 0.8162], ["S", "4e", 0.4922, 0.5505, 0.2065]], "relaxed_in": "LAK", "starting_structure": "a measured one from the Crystallography Open Database", "before_relaxation": {"space_group": "P2_1/c", "cell": {"a": 12.946, "b": 21.17, "c": 8.421, "beta": 101.69}, "sites": [["Ba", "4e", 0.0121, 0.1581, 0.3697], ["Ba", "4e", 0.1096, 0.6322, 0.659], ["Ba", "4e", 0.2637, 0.0824, 0.0614], ["Ba", "4e", 0.2684, 0.012, 0.5496], ["Ba", "4e", 0.369, 0.6377, 0.4052], ["Ba", "4e", 0.4862, 0.6665, 0.9697], ["Bi", "4e", 0.26, 0.247, 0.738], ["B", "4e", 0.057, 0.0057, 0.7698], ["B", "4e", 0.2371, 0.7207, 0.0279], ["B", "4e", 0.472, 0.5306, 0.7349], ["S", "4e", 0.0785, 0.0187, 0.2383], ["S", "4e", 0.0923, 0.0848, 0.7096], ["S", "4e", 0.1096, 0.2049, 0.0266], ["S", "4e", 0.135, 0.7372, 0.3934], ["S", "4e", 0.1645, 0.5486, 0.3459], ["S", "4e", 0.2303, 0.6353, 0.0316], ["S", "4e", 0.2629, 0.1525, 0.4189], ["S", "4e", 0.3371, 0.5563, 0.7297], ["S", "4e", 0.3468, 0.74, 0.659], ["S", "4e", 0.4086, 0.206, 0.1158], ["S", "4e", 0.4334, 0.0874, 0.8146], ["S", "4e", 0.4934, 0.5497, 0.2036]]}}, "measured": ["The calculation began from the structure of COD 4342933 (Li et al., Inorganic Chemistry, 2015, doi:10.1021/acs.inorgchem.5b00189)."], "notes_on_the_results": {"notes": ["Relaxed Ba₆BiB₃S₁₂: space group P2_1/c, 88 atoms in the primitive cell, 26.96 Å³ per atom, 4.06 g/cm³", "Neighbours: Ba1 and Ba2 have 8 S at 3.16 to 3.50 Å [1 more S at 4.08 to 4.13 Å]. Ba3 and Ba6 have 9 S at 3.21 to 3.85 Å. Ba4 has 8 S at 3.21 to 3.42 Å. Ba5 has 9 S at 3.15 to 3.45 Å. Bi has 3 S (1 at 2.58, 1 at 2.61 and 1 at 2.64 Å) [BiS₃ trigonal pyramid]. B1, B2 and B3 have 3 S at 1.80 to 1.83 Å. S1, S2, S4, S9, S11 and S12 have 1 B at 1.80 to 1.83 Å and 4 Ba at 3.15 to 3.50 Å. S3 and S7 have 1 Bi at 2.61 to 2.64 Å and 4 Ba at 3.22 to 3.50 Å. S5, S6 and S8 have 1 B at 1.82 Å and 5 Ba at 3.21 to 3.69 Å. S10 has 1 Bi at 2.58 Å and 4 Ba (3 at 3.22 to 3.37 and 1 at 3.85 Å). The shortest Ba–B distance is 3.48 Å and Ba–Bi 3.94 Å.", "DFT ends in this structure both from the starting structure and from a learned potential's guess.", "Formation energy: −1.649 eV per atom, from bcc Ba (space group Im-3m), rhombohedral Bi (space group R-3m), α-rhombohedral B (space group R-3m) and orthorhombic S₈ (space group Fddd).", "Magnetism: no moments survive from a start with parallel spins.", "Band gap (LAK): 3.09 eV, indirect, from a point near k = (0.44, 0, −0.19) to a point near k = (0.06, 0, −0.12). At their nearest, the two edges' k-points lie 0.18 Å⁻¹ apart. The least direct gap is 3.11 eV, at a point near k = (0.06, 0, −0.12). Spin–orbit coupling, which is left out, may narrow this gap. In our tests on 266 insulators with bismuth, pooled over methods from PBE and r²SCAN to hybrids and G₀W₀, it took 0.45 eV off the gap in the median, and up to 1.7. Here k is in the reciprocal axes of the conventional cell."]}, "run_times": {"this_calculation": ["The learned potential PET-MAD, first guess at the structure, which DFT may not use (88 atoms): 37 s on 4 vCPUs (AMD EPYC).", "VASP, LAK single point, 3 runs (88 atoms): from 52 min (4 k-points, spin-polarised, light settings) to 83 min (12 k-points) on 16 vCPUs, summing to 3.3 h.", "The learned potential PET-OMat, finite-difference Hessian to precondition DFT's relaxation, 2 runs (88 atoms): 31 to 35 s each on 4 vCPUs (AMD EPYC).", "VASP, LAK relaxation, 2 runs (88 atoms): 56 min (4 k-points, 5 steps) and 66 min (3 k-points, 8 steps) on 32 vCPUs (AMD EPYC).", "VASP, LAK single point with band energies (88 atoms, 6 k-points, bands at 106 k-points): 5.2 h on 32 vCPUs (AMD EPYC).", "Together these used 286 vCPU-hours."]}}